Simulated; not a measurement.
{"formula": "In2Ti2O7", "space_group": "C2/m", "property": "point defect", "of": {"defect": "Ti vacancy"}, "method": {"name": "r²SCAN supercell at one k-point, searched from several starting structures in PBEsol, corrected for its size, and set against HSE06's band edges", "program": "VASP 6.6.1, with our DFT code for the band edges and the permittivity, our DFT code for the search for higher spins, and pydefect 0.10.1 for the correction"}, "notes": ["Charges from +4 to −4 were calculated, in a supercell of 66 atoms whose images lie 10.4 Å apart. There, at one mean-value k-point, away from Γ, VASP relaxed 68 defect structures with PBEsol, and then, with r²SCAN, the best at each charge that the defect held. A relaxation stops, often at its first step in the second functional, once it is predicted to gain under 4 meV more in the first or 8 meV in the second, and that gain is counted. One that runs out of steps may have up to 50 meV left. The size correction (after Kumagai and Oba) uses a static permittivity of 10.6 to 18.1 by axis.", "At a charge of −2 or above, the vacancy's holes can bond the anions around it in many ways. So further starting structures brought those anions together, or moved one towards the empty site. The most promising new structures, if any, were also relaxed in r²SCAN, and count where it finds them clearly lower. A still lower one isn't ruled out.", "The remaining notes are on the crystal's structure and ground state.", "In a wide-gap oxide of Ti, V, Nb, Ta, Mo or W, the gap in r²SCAN is typically 0 to 15% below the measured edge of absorption, by our tests."], "caution": "Some of these results are doubtful; see the notes after them.", "values": {"host_band_gap_eV": 4.86, "stable_charges": [4, 3, 2, 1, 0, -1, -2, -4], "further_charges_may_be_stable": true, "transition_levels": [{"charges": "+4/+3", "above_valence_band_eV": 1.03, "below_conduction_band_eV": 3.84}, {"charges": "+3/+2", "above_valence_band_eV": 1.37, "below_conduction_band_eV": 3.5}, {"charges": "+2/+1", "above_valence_band_eV": 1.44, "below_conduction_band_eV": 3.43}, {"charges": "+1/0", "above_valence_band_eV": 2.22, "below_conduction_band_eV": 2.64}, {"charges": "0/-1", "above_valence_band_eV": 2.47, "below_conduction_band_eV": 2.39}, {"charges": "-1/-2", "above_valence_band_eV": 2.71, "below_conduction_band_eV": 2.16}, {"charges": "-2/-4", "above_valence_band_eV": null, "below_conduction_band_eV": null}], "formation_energy_with_fermi_level_at_valence_band_top_eV": {"+4": -0.04, "+3": 0.99, "+2": 2.36, "+1": 3.8, "0": 6.02, "-1": 8.49, "-2": 11.2, "-3": null, "-4": null}, "formation_energy_with_fermi_level_in_mid_gap_eV": 6.02, "growth_for_these_energies": {"favours_the_defect": "most", "chemical_potentials_from_elements_at_0_K_eV": {"Ti": -7.78}, "in_equilibrium_with": ["the phases into which the crystal would decompose, in its place", "O₂ gas at 1000 K and 1 bar", "solid TiO₂ from the Materials Project"]}, "opposite_growth": {"chemical_potentials_from_elements_at_0_K_eV": {"Ti": -3.85}, "in_equilibrium_with": ["the phases into which the crystal would decompose, in its place", "solid In₂O₃ from the Materials Project", "solid TiO₂ from the Materials Project", "solid InO from Alexandria"], "adds_to_formation_energy_eV": 3.93}, "unpaired_electrons": {"+4": 2, "+3": 1, "+2": 0, "+1": 1, "0": 0, "-1": 1, "-2": 0, "-4": null}, "capture_of_a_carrier": {"charge_before": -1, "captures": "hole", "zero_phonon_line_eV": 2.47, "relaxation_energy_eV": 1.63, "mean_phonon_energy_meV": null, "huang_rhys_factor": null, "classical_barrier_to_nonradiative_capture_eV": null, "emission_peak_if_radiative_eV": 0.84, "emission_width_at_300_K_eV": 0.74}}, "structure": {"cell": {"a": 6.493, "b": 9.064, "c": 5.208, "beta": 100.72}, "sites": [["In", "4g", 0, 0.3117, 0], ["Ti", "4i", 0.2501, 0, 0.3994], ["O", "2c", 0, 0, 0.5], ["O", "4i", 0.429, 0, 0.7271], ["O", "8j", 0.2322, 0.1699, 0.2062]], "relaxed_in": "r²SCAN", "starting_structure": "a calculated one, made by putting other elements into a structure from the Materials Project or the Crystallography Open Database and relaxing it with the learned potential PET-OMat"}, "ground_state": {"method": "r²SCAN", "program": "our DFT code", "energy_above_hull_meV_per_atom": 33, "magnetic_order": "none"}, "notes_on_the_results": {"notes": ["Aligned by the mean electrostatic potential, HSE06's valence-band top lies 0.67 eV below r²SCAN's, and its conduction-band bottom 0.39 eV above r²SCAN's, whose gap is 3.80 eV with the supercell's settings. Unless it is said below, a deep level stays put while those edges move, so its depth changes by that edge's shift.", "At a charge of −4, its 4 nearest O (at first 1.80 to 1.88 Å away) move by up to 0.4 Å outwards. At a charge of −2, one O atom nearby moves 1.0 Å, and then has 1 O at 1.42 Å, while one other O atom moves 0.6 Å. At a charge of −1, with one unpaired electron and 90% of the atoms' spin on two O, one O atom nearby moves 2.7 Å, into the empty site, and then has 1 O at 1.34 Å, while one other O atom moves 1.4 Å. At a charge of 0, one O atom nearby moves 1.6 Å, into the empty site, and then has 2 O at 1.46 Å. At a charge of +1, with one unpaired electron and 88% of the atoms' spin on three O, one O atom nearby moves 1.5 Å towards the site, and then has 2 O at 1.37 Å.", "These energies put the crystal 33 meV per atom above its competing phases of other formulas, so it is taken as level with them, which narrows the chemical potentials' range or fixes them.", "Where a closed shell's last filled and first empty orbitals lay close in energy and were at least partly localised, our DFT code relaxed it in r²SCAN both without spin and as a triplet. For the charge of +4, where they lay 0.25 eV apart, the triplet was then relaxed in VASP too, and there it lies 1.27 eV lower than the closed shell, and so takes its place. No state with opposed spins and no net moment was sought.", "At a charge of −1 the defect can capture a hole from the valence-band top, which frees 2.47 eV. The atoms then rearrange, by 16.8 amu^½ Å in mass-weighted distance, and give 1.63 eV to phonons, so the emission peaks at 0.84 eV. Of that relaxation, 0.28 eV is the correction for the cell's size, mostly for the ions' polarisation beyond it. The motion and its forces are only those within the cell. An atom moves by 1.5 Å or more, so that distance is too long if a like site lies nearer. By the forces that set off that motion, the phonons' mean energy is 36 meV, and so the Huang–Rhys factor is 45. That makes the band 0.57 eV wide at half its height in the cold, and 0.74 eV at 300 K. The two states' parabolas cross 0.11 eV up, which is the classical barrier to capture without light. Any error in HSE06's gap passes into these energies. One pair of parabolas doesn't describe so long a move, so the phonons' energy, the Huang–Rhys factor and the barrier can't be trusted. The hole is taken from its band's edge, though by this method it first traps itself in this crystal, by 0.47 eV, which would lower the zero-phonon line by as much. In our tests in GaN, this method's emission peaks were 0.15 to 0.9 eV too low.", "With the Fermi level at the conduction-band bottom, In on Ti's site and a distant vacancy of In together cost 2.3 eV less, so there this vacancy may turn into such a pair.", "O₂ is taken as no richer than at 1000 K and 1 bar, and all else is at 0 K. With the Fermi level less than 0.01 eV above the valence-band top, or near enough to the conduction-band bottom, its energy is below zero, so it would form until it had pushed the Fermi level back.", "The size correction reaches 3.0 eV, so the energy at a charge of −3 and −4 is less sure. The charges +2 and −1 are stable by 0.12 eV at most, which is within this method's error, so they may not all be stable. Its structure at a charge of +4, +3 and +2 isn't described here, and may differ by bonds that are broken or made. Only the nearest neighbours are listed, so longer bonds may be left out. In such a compound of Ti, HSE06's gap may be too wide as well as too narrow, and the levels' depths err with it. The edges' error also passes into the formation energies of charged states, and of those with a shallow or localised carrier.", "Separate calculations, on this crystal or similar ones, suggest that, at a charge of −3 or −4, the vacancy may have a lower structure than this search found, in which an atom of another element has left its own site for the empty one. So the values that this is estimated to change most aren't given, and others may be off by some tenths of an eV. The other values and notes are for the structures that were found, which may persist behind a barrier that wasn't calculated."], "on_the_method": {"known_error": "This sort of defect wasn't checked systematically, but donors' levels deeper than 0.1 eV were 0.4 eV from measured ones on average, and anion vacancies' 0.6 eV; formation energies were 0.5 eV off for Schottky and Frenkel pairs, nearly all in halides, and a like calculation of neutral oxygen vacancies was 0.8 eV off."}}, "run_times": {"this_property": ["Our DFT code, r²SCAN single point (11 atoms, 64 k-points): 7 s on 4 vCPUs (AMD EPYC).", "Our DFT code, HSE06 single point with band energies (11 atoms, 36 k-points, bands at 5 k-points): 35 s on 16 vCPUs (AMD EPYC).", "Our DFT code, r²SCAN single point with band energies (11 atoms, 144 k-points, bands at 4 k-points): 9 s on 4 vCPUs (AMD EPYC).", "Our DFT code, r²SCAN DFPT Γ-point phonons, permittivity and Born charges with their ground state (11 atoms, 64 k-points, further k-points of its own for the field's response): 20 s on 16 vCPUs (AMD EPYC).", "pydefect, finite-size charge corrections, 69 runs: 1 to 3 s each on 4 vCPUs, summing to 2.8 min.", "Our DFT code, r²SCAN relaxation of a supercell's atoms, to compare its spins, 2 runs (65 atoms, 1 k-point): 71 s (3 steps) and 42 min (spin-polarised, 40 steps) on 4 vCPUs (Intel Xeon).", "Its runs, timed or not, include those on the perfect crystal, and any on an element, but not those behind its hull of competing phases."]}}